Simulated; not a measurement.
{"formula": "Fe5Pt6Zn", "space_group": "C2/m", "property": "orbital make-up of the electronic states", "method": {"name": "r²SCAN, with Löwdin's projections of the states", "program": "our DFT code", "known_error": "In our tests on 61 crystals, our DFT code and VASP agreed within 0.05 eV on a centre and 1 point on a share nine times in ten, but another choice of orbitals often changes a share by 10 to 60% of itself, and typically moves a centre by 0.1 eV, or by 0.3 for an early metal's d and 0.7 for a metal's p."}, "notes": ["Our DFT code projects the states on free atoms' orbitals, made orthogonal by Löwdin's method, and our own script averages over energy, so counts and shares are approximate.", "A shell's centre is the mean energy of the middle 80% of its filled states, over all its element's atoms, and its marks are the means around their 10% and 90% points. Its count includes its share of the bonds, so a formally empty shell has one too.", "In our tests against measurement (in arXiv:1505.05245 and arXiv:2007.11150), r²SCAN put the d states of Zn and Cd 1.6 to 3.2 eV too high.", "Energies are from the Fermi level, and states are counted down to −12 eV, or −17 for Zn 3d. A shell may have gaps between its marks, so its centre is a mean and needn't be a level. Weight in a distant band can pull a mark far out, and the centre too.", "Densities of states are of both spins, and are converged to about 5%, except beside narrow peaks and in dips. Those at the Fermi level are averaged over about 0.1 eV, so beside a steep edge they take in its tail.", "The rest of the states lies in shells that aren't named, such as most elements' outer s, or in no orbital, as between the atoms. Most metals' empty p shells aren't projected on, so their neighbours' counts and shares take in part of that weight.", "These states are calculated without spin–orbit coupling, which would split Pt 5d.", "The remaining notes are on the crystal's structure and ground state.", "r²SCAN puts the magnetic metals Cr, Fe and Co too low in energy beside many of their compounds, so one that has been made can seem unstable, most of all where that element is among its competing phases.", "r²SCAN can give a metal moments that are too large, or that the real one lacks, and can choose the wrong order."], "structure": {"cell": {"a": 13.252, "b": 5.553, "c": 4.573, "beta": 93.72}, "sites": [["Fe", "2a", 0, 0, 0], ["Fe", "4i", 0.1718, 0, 0.652], ["Fe", "4i", 0.3261, 0, 0.3516], ["Pt", "4h", 0, 0.2485, 0.5], ["Pt", "8j", 0.1642, 0.2493, 0.152], ["Zn", "2b", 0, 0.5, 0]], "relaxed_in": "r²SCAN", "starting_structure": "a calculated one from the Alexandria database"}, "values": {"filled_shells": {"Fe 3d": {"electrons_per_atom": 6.5, "centre_eV": -3.43, "lower_mark_eV": -5.7, "upper_mark_eV": -0.8}, "Pt 5d": {"electrons_per_atom": 9.1, "centre_eV": -3.78, "lower_mark_eV": -6.1, "upper_mark_eV": -1.5}, "Zn 3d": {"electrons_per_atom": 10.0, "centre_eV": -7.45, "lower_mark_eV": -7.7, "upper_mark_eV": -6.0}}, "states_at_the_fermi_level_per_eV_per_atom": 0.41, "mean_states_per_eV_per_atom_in_ranges_from_the_fermi_level": {"−1.5 to 0 eV": 0.73, "−0.3 to 0 eV": 0.49, "0 to 0.3 eV": 0.38, "0 to 1.5 eV": 0.8}, "shares_at_the_fermi_level_percent": {"Fe 3d": 54, "Pt 5d": 23, "the rest": 24}, "states_at_the_fermi_level_per_eV_per_atom_of_its_element": {"Fe 3d": 0.53, "Pt 5d": 0.18, "Zn 3d": 0.011}}, "ground_state": {"method": "r²SCAN", "program": "our DFT code", "energy_above_hull_meV_per_atom": 12, "magnetic_order": "ferromagnetic"}, "notes_on_the_results": {"notes": ["Within 1.5 eV of the Fermi level the density of states, per eV and atom and averaged over about 0.1 eV, is highest (1.16) at the lower end of that range. Within 1.5 eV of the Fermi level it is lowest (0.37) at +0.10 eV."]}, "run_times": {"this_property": ["Our DFT code, r²SCAN single point with density of states (12 atoms, 392 k-points, 2,535-point k-mesh for the density of states, spin-polarised): 2.8 min on 16 vCPUs (AMD EPYC)."]}}